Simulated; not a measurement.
{"formula": "Cu2FeSnS4", "space_group": "P-42m", "property": "band gap", "method": {"name": "HSE06, without phonons or spin–orbit coupling", "program": "dft", "known_error": "In our tests on 44 magnetic insulators of 3d metals, HSE06 missed the measured gap, mostly an edge of absorption, by 0.7 eV on average, and was usually too wide."}, "notes": ["Whether the gap is direct is judged in the zone of the magnetic cell, which is twice as large as the crystal's primitive cell and folds its bands.", "HSE06 can open a false gap in a magnetic chalcogenide, pnictide or intermetallic compound of V, Cr, Fe, Co or Ni that is really a metal, or make a real gap far too wide: in one of our tests three times the measured one.", "HSE06 with spin–orbit coupling isn't set up here for magnets.", "Spin–orbit coupling, which is left out, may change this gap.", "The remaining notes are on the crystal's structure and ground state.", "r²SCAN can give a metal moments that are too large, or that the real one lacks, and can choose the wrong order."], "caution": "The crystal's structure or ground state is in some doubt; see the notes after the results.", "structure": {"cell": {"a": 5.442, "c": 5.313}, "sites": [["Cu", "2e", 0.5, 0, 0], ["Fe", "1b", 0.5, 0.5, 0.5], ["Sn", "1c", 0, 0, 0.5], ["S", "4n", 0.2613, 0.2613, 0.2358]], "relaxed_in": "r²SCAN", "starting_structure": "a calculated one from the Materials Project"}, "values": {"band_gap_eV": 1.03, "gap_type": "indirect", "least_direct_gap_eV": 1.42, "band_gap_with_spin_orbit_eV": null}, "measured": ["Measured on Cu2FeSnS4 (I-42m): band gap 1.3 eV.", "Measured on Cu2FeSnS4 (I-42m): band gap 1.52 eV (powder, flower-like particles, microwave synthesis).", "Measured on Cu2FeSnS4 (I-42m): band gap 1.5 eV.", "Measured on Cu2FeSnS4 (I-42m): optical gap 1.32 eV (at an unstated temperature, from a Tauc plot of absorbance, the lower of two powders, the other giving 1.39 eV)."], "ground_state": {"method": "r²SCAN", "program": "dft", "energy_above_hull_meV_per_atom": 19, "band_gap_eV": 0.0, "band_gap_with_spin_orbit_eV": 0.0, "magnetic_order": "antiferromagnetic"}, "notes_on_the_results": {"notes": ["The structure was relaxed as a metal's, since r²SCAN leaves it no gap.", "The remaining notes are on the crystal's structure and ground state.", "The ground state's bands, in r²SCAN, touch or overlap only slightly, and that functional can close a real gap."]}, "run_times": {"this_property": ["HSE06 single point with band energies (16 atoms, 54 k-points, bands at 6 k-points, spin-polarised): 1.8 min on 16 vCPUs (AMD EPYC)."]}}